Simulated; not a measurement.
{"title": "Dissociative adsorption, on bare Ru(0001): Hf(NMe₂)₄ dissociates at its bond to NMe₂", "sort": "dissociative adsorption", "process": "Steps of this sort occur in chemical vapour and atomic layer deposition. These molecules and this surface are one of many combinations that were calculated for comparison, and need not be a working process.", "equation": "Hf(NMe₂)₄ → Hf(NMe₂)₃* + NMe₂*", "notation": "A star marks what is bound to the surface. NMe₂ is dimethylamido.", "surface": "bare Ru(0001)", "molecules": ["Hf(NMe₂)₄, tetrakis(dimethylamido)hafnium (TDMAH)"], "series": [{"series": "on several surfaces: Hf(NMe₂)₄ dissociates at its bond to NMe₂", "what_changes": "the surface", "here": "bare Ru(0001)"}, {"series": "on bare Ru(0001): M(NMe₂)₄ dissociates at its bond to NMe₂", "what_changes": "the central atom M", "here": "Hf"}, {"series": "on bare Ru(0001): HfL₄ dissociates at its bond to L", "what_changes": "the ligand L", "here": "NMe₂"}], "method": {"slab": "The slab was cut from the bulk crystal, with 4 atomic layers. The lowest 2 are held at the bulk's places. The cell has r²SCAN+rVV10's own lattice constants. For this record DFT relaxed all but the 32 held atoms of the slab's 64 (Ru₆₄), in a periodic cell of 10.79 by 10.79 Å at 120° (1.01 nm²) that is 25 Å high.", "dft": "Plane-wave PAW DFT in our DFT code, with a cutoff of 510 eV (around which the plane waves fade out), a 3×3 mesh of k-points shifted from Γ by 0.5 and 0.5 of a step, Gaussian smearing of 0.2 eV and a dipole correction. Each gas is one molecule in a box, at the same cutoff. Structures were converged on r²SCAN+rVV10's own forces, to 0.03 eV/Å unless a doubt says otherwise, by our optimiser, in which a learned potential only chooses the next point. Each energy is then a single point with a search for lower electronic states, magnetic ones included. The values in rev-vdW-DF2 and RPBE are such single points on r²SCAN+rVV10's structures, and not those methods' own minima or saddles. RPBE has no dispersion term, so can put a state that dispersion binds, as it does a large adsorbed molecule, far too high.", "search": "Paths were searched with the potential PET-MAD (PET-MAD-S 1.6, learned from r²SCAN without spin), with D3(BJ) added. From 8 choices of reacting atoms it relaxed 224 poses with the bonds half made, tried to climb from 32 of them to saddles, and drove the bonds from 20 other starts, and found 16 paths, repeats included. The choices were of these sorts: over one Ru atom; with the molecule's Hf brought to a Ru atom bonded to nine Ru, and its N to a Ru atom bonded to nine Ru; with only the ligand brought to a Ru atom bonded to nine Ru. A second learned potential made 190 further searches for saddles and relaxed 200 poses of the adsorbed gas. The path that is given began as the second potential's proposal. 9 of the lowest paths were then tried in DFT. The record gives one that runs downhill from the gas if there is one, and otherwise the lowest, preferring those without side reactions. Each saddle has a negative curvature in DFT, and was followed down on both sides. A lower path, or another reaction altogether, may exist. Any barrier between the gas and the path's start wasn't searched for in DFT.", "zero_point_terms": "They are harmonic, from the vibrations of 14 atoms at and around the reacting bonds, with all the others held. Each is for r²SCAN+rVV10's own states, and needn't suit a method whose value is between others. None is given for a value whose free molecule isn't wholly among those atoms.", "warnings": "The optimiser's points go through the program's interface for dynamics, which can warn of a trajectory's energy whenever the search jumps to an unrelated structure. A real change of electronic state at a given structure shows against its single point, and is then listed as a doubt."}, "known_errors": ["This sort of step missed our check against measurements. Against 10 barriers from the gas to the dissociation of H₂, CH₄ and NH₃ on elemental metals, derived from experiments, r²SCAN+rVV10 was off by 0.34 eV on average (55% of their mean size), and too low in 9. Of 24 differences over 0.3 eV between those cases, r²SCAN+rVV10 had the right sign in 24, and was off by 0.26 eV (35%) on average. Most of the references are for a rigid face, where ours relaxes. That of H₂ on Ru is on the way in from the gas, where ours is a later saddle. No precursor was checked.", "In 97 random steps of this kind, searched with one potential, a second search with twice the tries found a path more than 0.1 eV lower, or one with no barrier, in 16, where barriers averaged 0.9 eV. Three slower ones hadn't ended, and neither search can find a mechanism that wasn't among its routes.", "On our structures, mostly of non-metals, VASP's single points repeated 133 of r²SCAN+rVV10's barriers to 0.008 eV on average (1% of their mean size), and 159 reaction energies to 0.012 eV (1%). A finer k-mesh moved such values by under 0.01 eV on average (under 1%), and by 0.17 eV at most.", "Energies are electronic ones, extrapolated to no smearing, with no zero-point, thermal or entropy terms and no spin–orbit coupling. They hold for this slab and coverage, and the slab's size wasn't varied for this case."], "doubts": ["Some of these results are doubtful; see the notes after them."], "reacting_bonds": {"site_and_mechanism": "with only the ligand brought to a Ru atom bonded to nine Ru (as the search began, since a pair that it drew together doesn't meet on the path)", "bonds_to_break": ["Hf65–N67"], "pairs_that_the_search_drew_together": ["N67–Ru55"]}, "outcome": "One saddle was found on the path.", "values": [{"quantity": "barrier", "definition": "The energy of the saddle less that of the path's start.", "eV": {"r²SCAN+rVV10": 0.69, "rev-vdW-DF2": 0.64, "RPBE": 0.64}, "agreement": "The slab's 2 methods with dispersion span 0.05 eV, or 7% of r²SCAN+rVV10's value.", "zero_point_term_to_add_eV": {"r²SCAN+rVV10": -0.03}}, {"quantity": "saddle's energy from the gas", "definition": "The energy of the saddle less that of the reactants apart. It's negative where the saddle lies below the gas's level.", "eV": {"r²SCAN+rVV10": -3.31, "rev-vdW-DF2": -2.59, "RPBE": 1.0}, "agreement": "The slab's 2 methods with dispersion agree on the sign, and span 0.72 eV, or 22% of r²SCAN+rVV10's value. RPBE, without dispersion, has the opposite sign to r²SCAN+rVV10."}, {"quantity": "reverse barrier", "definition": "The energy of the saddle less that of the path's end.", "eV": {"r²SCAN+rVV10": 0.1, "rev-vdW-DF2": 0.1, "RPBE": 0.08}, "agreement": "The slab's 2 methods with dispersion span 0.00 eV.", "zero_point_term_to_add_eV": {"r²SCAN+rVV10": -0.03}}, {"quantity": "largest rise", "definition": "Each method's own largest rise from one state to a later one, between the reactants and the products, among the states that it calculated. In r²SCAN+rVV10 it's from the path's start to the saddle.", "eV": {"r²SCAN+rVV10": 0.69, "rev-vdW-DF2": 0.64, "RPBE": 1.0}, "agreement": "The slab's 2 methods with dispersion span 0.05 eV, or 7% of r²SCAN+rVV10's value.", "zero_point_term_to_add_eV": {"r²SCAN+rVV10": -0.03}}, {"quantity": "adsorption energy", "definition": "The energy of the path's start less that of the reactants apart. It's negative where the gas binds, before it reacts. Only places near the reacting sites were searched.", "eV": {"r²SCAN+rVV10": -4.0, "rev-vdW-DF2": -3.24, "RPBE": 0.36}, "agreement": "The slab's 2 methods with dispersion agree on the sign, and span 0.76 eV, or 19% of r²SCAN+rVV10's value. RPBE, without dispersion, has the opposite sign to r²SCAN+rVV10."}, {"quantity": "reaction energy", "definition": "The energy of the path's end less that of the reactants apart. It's negative where the step releases energy. The product is the minimum in which this path ends, and may not be the lowest.", "eV": {"r²SCAN+rVV10": -3.41, "rev-vdW-DF2": -2.7, "RPBE": 0.92}, "agreement": "The slab's 2 methods with dispersion agree on the sign, and span 0.71 eV, or 21% of r²SCAN+rVV10's value. RPBE, without dispersion, has the opposite sign to r²SCAN+rVV10."}, {"quantity": "reaction energy to the lowest product found", "definition": "The same equation's energy, to the lowest product of a separate search over sites and conformers, which a learned potential proposed and DFT relaxed. No path to that product was calculated. This case's series take this value. Its route or site, before it relaxed: with only the ligand brought to a Ru atom bonded to nine Ru. In it Hf65 is bonded to N67, N85, N94, Ru50, Ru62 and Ru51; N76 is bonded to C75, C77, Ru59 and Ru55.", "eV": {"r²SCAN+rVV10": -4.07, "rev-vdW-DF2": -3.35, "RPBE": 0.27}, "agreement": "The slab's 2 methods with dispersion agree on the sign, and span 0.72 eV, or 18% of r²SCAN+rVV10's value. RPBE, without dispersion, has the opposite sign to r²SCAN+rVV10."}], "rate_constants": {"about": "log₁₀ of rates in s⁻¹ over one saddle at one site, by harmonic transition-state theory. Each takes its method's energies, and r²SCAN+rVV10's quantum vibrations of the atoms that the zero-point terms cover, with those under 50 cm⁻¹ raised to that. The spread is that of the methods with dispersion. It isn't the whole error, since tunnelling, other paths, anharmonic motion and the other atoms' entropy are left out. None is given where a barrier is too low for the theory, or from a molecule that the method binds by under 3kT. They haven't been checked against measurements, and aren't rates of growth or etching.", "tables": [{"of": "From the path's start over the saddle. The molecule can desorb instead, so this doesn't rank gases by how readily they react.", "rates": [{"celsius": 100, "log10_per_second": {"r²SCAN+rVV10": 3.8, "rev-vdW-DF2": 4.4, "RPBE": null}, "spread_in_decades": 0.6}, {"celsius": 200, "log10_per_second": {"r²SCAN+rVV10": 5.7, "rev-vdW-DF2": 6.2, "RPBE": null}, "spread_in_decades": 0.5}, {"celsius": 300, "log10_per_second": {"r²SCAN+rVV10": 7.0, "rev-vdW-DF2": 7.4, "RPBE": null}, "spread_in_decades": 0.4}, {"celsius": 400, "log10_per_second": {"r²SCAN+rVV10": 7.9, "rev-vdW-DF2": 8.2, "RPBE": null}, "spread_in_decades": 0.3}]}, {"of": "Backwards from the path's end over the saddle.", "rates": [{"celsius": 100, "log10_per_second": {"r²SCAN+rVV10": 11.8, "rev-vdW-DF2": 11.8, "RPBE": null}, "spread_in_decades": 0.0}, {"celsius": 200, "log10_per_second": {"r²SCAN+rVV10": 12.1, "rev-vdW-DF2": 12.1, "RPBE": null}, "spread_in_decades": 0.0}]}]}, "states": {"about": "All of these are r²SCAN+rVV10's, unless a key names another method. An atom's number is its place in the cell, and a bonded neighbour is any atom within about 1.3 times the sum of the covalent radii, which at a saddle can be a mere contact. Energies count from the surface before the step, with any arriving gas far away. An imaginary wavenumber is from DFT's curvature along a direction that the optimiser's model gave, so its size is a lower limit. Where a molecule has no bound empty level, its LUMO is a state of its box. A d band's centre is taken from 10 eV below the Fermi level to 5 eV above. The dipole is the whole cell's, and is positive where its positive end is on top.", "in_order": [{"state": "the surface before the step", "is": "a minimum", "bonded_neighbours_Å": {"Ru55": "9 Ru at 2.57 to 2.70"}, "bader_charges_e": {"Ru55": -0.06}, "work_function_eV": 5.15, "d_band_centres_from_the_fermi_level_eV": {"Ru55": -1.65}, "dipole_e_Å": 0.02}, {"state": "the arriving gas", "is": "a molecule of HfC₈H₂₄N₄", "lengths_Å": {"Hf65–N67": 2.03}, "bonded_neighbours_Å": {"Hf65": "N94 2.03, N67 2.03, N76 2.03, N85 2.04", "N67": "C68 1.44, C66 1.45, Hf65 2.03"}, "bader_charges_e": {"Hf65": 2.4, "N67": -1.27}, "homo_lumo_gap_eV": {"r²SCAN+rVV10": 4.44}}, {"state": "the path's start", "is": "a minimum", "energy_eV": -4.0, "lengths_Å": {"Hf65–N67": 2.13, "N67–Ru55": 3.64}, "bonded_neighbours_Å": {"Ru55": "9 Ru at 2.55 to 2.74", "Hf65": "N94 2.09, N67 2.13, N85 2.14, N76 2.14, Ru51 2.84, Ru62 2.89, Ru50 2.89", "N67": "C68 1.46, C66 1.47, Hf65 2.13, Ru50 2.22"}, "bader_charges_e": {"Ru55": -0.07, "Hf65": 2.27, "N67": -1.19, "sum over the atoms from the gas": 0.01}, "work_function_eV": 3.23, "dipole_e_Å": 1.07, "other_bonds_since_the_reactants": "Ru50–Hf65, Ru50–N67, Ru51–Hf65, Ru51–N76, Ru62–Hf65 and Ru62–N85 formed"}, {"state": "the saddle", "is": "a saddle", "energy_eV": -3.31, "lengths_Å": {"Hf65–N67": 2.57, "N67–Ru55": 3.17}, "imaginary_wavenumber_per_cm": 82, "bonded_neighbours_Å": {"Ru55": "9 Ru at 2.54 to 2.73", "Hf65": "N94 2.10, N76 2.14, N85 2.14, N67 2.57, Ru50 2.65, Ru51 2.87, Ru62 2.93", "N67": "C68 1.47, C66 1.48, Ru50 2.29, Ru54 2.32, Hf65 2.57"}, "bader_charges_e": {"Ru55": -0.05, "Hf65": 2.21, "N67": -1.14, "sum over the atoms from the gas": -0.03}, "work_function_eV": 3.17, "dipole_e_Å": 1.1, "other_bonds_since_the_reactants": "Ru50–Hf65, Ru50–N67, Ru51–Hf65, Ru51–N76, Ru54–N67, Ru62–Hf65 and Ru62–N85 formed"}, {"state": "the path's end", "is": "a minimum", "energy_eV": -3.41, "lengths_Å": {"Hf65–N67": 3.13, "N67–Ru55": 3.13}, "bonded_neighbours_Å": {"Ru55": "9 Ru at 2.54 to 2.73", "Hf65": "N94 2.08, N85 2.12, N76 2.13, Ru50 2.65, Ru62 2.80, Ru51 2.89", "N67": "C68 1.47, C66 1.47, Ru54 2.10, Ru50 2.22"}, "bader_charges_e": {"Ru55": -0.04, "Hf65": 2.14, "N67": -1.06, "sum over the atoms from the gas": -0.02}, "work_function_eV": 3.1, "dipole_e_Å": 1.14, "other_bonds_since_the_reactants": "Ru50–Hf65, Ru50–N67, Ru51–Hf65, Ru51–N76, Ru54–N67, Ru62–Hf65 and Ru62–N85 formed"}]}, "structures": {"about": "Positions in Å of the reacting groups and the atoms that hold them, with the vacuum along +z. The slab is periodic in its plane, so two bonded atoms may be printed a cell apart. The minima and saddles are r²SCAN+rVV10's.", "the path's start": "Ru50 0.09 3.07 12.45; Ru51 -1.35 5.56 12.47; Ru54 2.72 3.12 12.28; Ru55 1.38 5.46 12.28; Ru62 -2.79 3.07 12.45; Hf65 -1.35 3.93 14.80; C66 1.65 3.52 15.16; N67 0.47 2.83 14.63; C68 0.57 1.44 15.05; H69 2.58 3.08 14.74; H70 1.65 4.58 14.89; H71 1.68 3.42 16.25; H72 1.42 0.93 14.54; H73 -0.33 0.87 14.81; H74 0.77 1.37 16.13; C75 -2.52 6.84 15.05; N76 -1.35 6.07 14.64; C77 -0.18 6.85 15.03; H78 -3.45 6.32 14.83; H79 -2.48 7.09 16.12; H80 -2.56 7.82 14.51; H81 0.75 6.32 14.82; H82 -0.21 7.11 16.10; H83 -0.14 7.82 14.48; C84 -3.28 1.44 15.04; N85 -3.18 2.83 14.62; C86 -4.36 3.52 15.15; H87 -2.38 0.86 14.81; H88 -4.14 0.93 14.52; H89 -3.50 1.36 16.12; H90 -4.36 4.58 14.89; H91 -5.29 3.08 14.73; H92 -4.40 3.42 16.25; C93 -1.33 5.05 17.88; N94 -1.35 4.01 16.89; C95 -1.37 2.72 17.56; H96 -1.31 6.04 17.41; H97 -2.21 5.01 18.54; H98 -0.44 4.98 18.53; H99 -1.38 1.89 16.86; H100 -0.49 2.59 18.21; H101 -2.26 2.61 18.21", "the saddle": "Ru50 0.09 3.09 12.40; Ru51 -1.35 5.55 12.45; Ru54 2.64 3.10 12.34; Ru55 1.37 5.49 12.27; Ru62 -2.77 3.07 12.44; Hf65 -1.05 3.78 14.69; C66 2.00 4.11 15.10; N67 1.38 3.05 14.29; C68 1.62 1.78 15.00; H69 3.05 3.87 15.30; H70 2.01 5.06 14.56; H71 1.48 4.23 16.07; H72 2.69 1.54 15.01; H73 1.09 0.94 14.51; H74 1.26 1.83 16.03; C75 -2.56 6.47 15.21; N76 -1.31 5.91 14.68; C77 -0.26 6.84 15.08; H78 -3.43 5.91 14.88; H79 -2.54 6.51 16.31; H80 -2.69 7.50 14.84; H81 0.74 6.47 14.85; H82 -0.31 7.05 16.16; H83 -0.39 7.81 14.57; C84 -2.85 1.39 15.04; N85 -2.95 2.79 14.60; C86 -4.15 3.33 15.25; H87 -1.91 0.93 14.73; H88 -3.67 0.78 14.60; H89 -2.95 1.32 16.13; H90 -4.38 4.33 14.89; H91 -5.02 2.70 14.99; H92 -4.03 3.33 16.34; C93 -0.72 4.45 17.72; N94 -0.80 3.38 16.74; C95 -0.74 2.11 17.44; H96 -0.79 5.43 17.25; H97 -1.54 4.38 18.46; H98 0.22 4.41 18.29; H99 -0.75 1.26 16.75; H100 0.18 2.03 18.05; H101 -1.58 1.99 18.13", "the path's end": "Ru50 0.10 3.09 12.57; Ru51 -1.36 5.55 12.44; Ru54 2.66 3.09 12.31; Ru55 1.36 5.49 12.28; Ru62 -2.81 3.06 12.44; Hf65 -1.33 3.76 14.70; C66 2.06 4.08 15.05; N67 1.66 3.00 14.15; C68 1.82 1.75 14.90; H69 3.07 3.89 15.44; H70 2.11 5.04 14.52; H71 1.37 4.16 15.91; H72 2.88 1.52 15.05; H73 1.35 0.88 14.40; H74 1.32 1.83 15.87; C75 -2.60 6.51 15.21; N76 -1.38 5.89 14.69; C77 -0.28 6.74 15.15; H78 -3.50 5.97 14.90; H79 -2.58 6.57 16.31; H80 -2.71 7.53 14.82; H81 0.69 6.33 14.88; H82 -0.32 6.89 16.23; H83 -0.35 7.74 14.68; C84 -3.18 1.43 15.07; N85 -3.23 2.82 14.60; C86 -4.48 3.39 15.11; H87 -2.23 0.95 14.81; H88 -3.99 0.83 14.59; H89 -3.34 1.38 16.15; H90 -4.61 4.43 14.81; H91 -5.35 2.83 14.70; H92 -4.53 3.30 16.20; C93 -0.67 4.09 17.64; N94 -0.82 3.08 16.61; C95 -0.72 1.76 17.20; H96 -0.80 5.10 17.24; H97 -1.42 3.96 18.44; H98 0.32 4.05 18.12; H99 -0.76 0.98 16.45; H100 0.23 1.65 17.75; H101 -1.52 1.58 17.93"}, "notes_on_the_results": {"doubts": ["In the saddle the molecule comes within 3.0 Å of its periodic image, so the values are those of a crowded layer."]}, "run_times": ["search for the step's paths with the learned potential PET-MAD and D3(BJ) (101 atoms): 4,291 s on 16 vCPUs (AMD EPYC).", "first guesses at the step's saddles with the learned potential PET-MAD and D3(BJ) (101 atoms): 585 s on 16 vCPUs (AMD EPYC).", "searches for saddles and their ends with a learned potential, and not DFT, 3 runs (101 atoms): 17 to 257 s each on one shared H100.", "turning groups about their bonds, with no energies: 3 s on 4 vCPUs (AMD EPYC).", "relaxations with a learned potential, and not DFT, 2 runs (101 atoms): 54 to 63 s each on one shared H100.", "checks of the proposed structures with the learned potential PET-MAD and D3(BJ), 2 runs (101 atoms): 38 to 99 s each on 8 vCPUs (AMD EPYC).", "r²SCAN+rVV10 relaxation in our DFT code, with the learned potential PET-MAD choosing the steps, 9 runs (64 to 101 atoms): 105 to 251 s each on 16 vCPUs (AMD EPYC).", "r²SCAN+rVV10 single point in our DFT code, with a search for lower electronic states, 12 runs (64 to 101 atoms): 568 to 1,812 s each on 16 vCPUs (AMD EPYC, Intel Xeon).", "r²SCAN+rVV10 relaxation of a molecule in our DFT code, with the learned potential PET-MAD choosing the steps (37 atoms): 147 s on 16 vCPUs (AMD EPYC).", "r²SCAN+rVV10 single point of a molecule in our DFT code, with a search for lower electronic states (37 atoms): 45 s on 16 vCPUs (AMD EPYC).", "r²SCAN+rVV10 search for saddles and their ends in our DFT code, with the learned potential PET-MAD choosing the steps (101 atoms): 5,929 s on 16 vCPUs (AMD EPYC).", "search for the lowest product with the learned potential PET-MAD and D3(BJ) (101 atoms): 478 s on 16 vCPUs (Intel Xeon).", "rev-vdW-DF2 single point in our DFT code, with a search for lower electronic states, 2 runs (64 to 101 atoms): 333 to 583 s each on 16 vCPUs (AMD EPYC).", "RPBE single point in our DFT code, with a search for lower electronic states, 2 runs (64 to 101 atoms): 264 to 470 s each on 16 vCPUs (AMD EPYC).", "rev-vdW-DF2 single point of a molecule in our DFT code, with a search for lower electronic states (37 atoms): 27 s on 16 vCPUs (AMD EPYC).", "RPBE single point of a molecule in our DFT code, with a search for lower electronic states (37 atoms): 30 s on 16 vCPUs (Intel Xeon).", "rev-vdW-DF2 single points on 3 structures in our DFT code, with a search for lower electronic states (101 atoms): 1,196 s on 16 vCPUs (AMD EPYC).", "RPBE single points on 3 structures in our DFT code, with a search for lower electronic states (101 atoms): 1,247 s on 16 vCPUs (AMD EPYC).", "r²SCAN+rVV10 force constants by finite differences in our DFT code, 5 runs (37 to 101 atoms): 195 to 4,114 s each on 16 vCPUs (AMD EPYC)."]}